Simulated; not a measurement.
{"formula": "BaSr3O4", "space_group": "Cmmm", "property": "point defect", "of": {"defect": "O vacancy", "site": ["O", "4h", 0.261, 0, 0.5]}, "method": {"name": "DD-RSH-CAM supercell at one k-point, with the atoms held where r²SCAN left them after a search in PBEsol, and corrected for its size", "program": "VASP 6.6.1, with our DFT code for the band gap and the permittivities, and pydefect 0.10.1 for the correction", "known_error": "Seven anion vacancies' levels were 0.2 eV from measured ones on average."}, "notes": ["In our tests on nine oxides of Zn, Cd or main-group metals, DD-RSH-CAM's gap was always wider than the measured one, by 0.7 eV on average. So this gap may be too wide, and levels may lie nearer one edge or both than is given.", "The remaining notes are on the crystal's structure and ground state.", "The gap in r²SCAN is typically 20 to 30% too narrow, by our tests."], "caution": "Some of these results are doubtful; see the notes after them.", "values": {"host_band_gap_eV": 5.64, "stable_charges": [2, 1, 0], "further_charges_may_be_stable": true, "transition_levels": [{"charges": "+2/+1", "above_valence_band_eV": 3.28, "below_conduction_band_eV": 2.36}, {"charges": "+1/0", "above_valence_band_eV": 4.84, "below_conduction_band_eV": 0.8}]}, "structure": {"cell": {"a": 7.45, "b": 10.521, "c": 3.715}, "sites": [["Ba", "2a", 0, 0, 0], ["Sr", "2b", 0.5, 0, 0], ["Sr", "4f", 0.25, 0.25, 0.5], ["O", "4h", 0.261, 0, 0.5], ["O", "4i", 0, 0.255, 0]], "relaxed_in": "r²SCAN", "starting_structure": "a calculated one from the Alexandria database"}, "ground_state": {"method": "r²SCAN", "program": "our DFT code", "energy_above_hull_meV_per_atom": 26, "magnetic_order": "none"}, "notes_on_the_results": {"notes": ["Charges from +2 to 0 were calculated, in a supercell of 48 atoms whose images lie 9.8 Å apart. There, at one mean-value k-point, away from Γ, VASP relaxed six defect structures with PBEsol, and then, with r²SCAN, the best at each charge that the defect held. A relaxation stops, often at its first step in the second functional, once it is predicted to gain under 4 meV more in the first or 8 meV in the second, and that gain is counted. One that runs out of steps may have up to 50 meV left. The size correction (after Kumagai and Oba) uses a static permittivity of 23 to 25 by axis. Of two sites it is on the one that is lowest at a charge of +2, by 0.26 eV in PBEsol. Its other charges were started only there, and on another site its levels may differ.", "VASP then ran DD-RSH-CAM on three of the defect's structures and on the perfect cell, with the atoms held. Those are the states that were stable in r²SCAN or might become so, and the hybrid hasn't tested any other charge. The valence-band top is the perfect cell's highest level, moved by r²SCAN's step from its k-point to the true top, and the gap of 5.6 eV is DD-RSH-CAM's by our DFT code. DD-RSH-CAM's share of exact exchange falls from 100% at short range to 28% at long range, which is the inverse of the crystal's electronic permittivity, and is half way between at 0.3 Å.", "As the Fermi level rises through the gap, the defect's charge goes from +2 to +1, then 0. (+2/+1) lies 3.28 eV above the valence-band top and 2.36 eV below the conduction-band bottom. (+1/0) lies 4.84 eV above the valence-band top and 0.80 eV below the conduction-band bottom. No negative state was found to be stable in the gap.", "Counting from the valence-band top, the study from r²SCAN's energies, in HSE06's gap of 4.2 eV, has (+2/+1) at 2.43 eV; (+1/0) at 4.00 eV. That puts (+2/+1) 1.74 eV and (+1/0) 0.17 eV below HSE06's conduction-band bottom.", "At a charge of +2, its 4 nearest Sr (at first 2.57 to 2.63 Å away) move about 0.2 Å outwards, and its 2 nearest Ba (at first 2.69 Å away) move about 0.1 Å outwards. At a charge of +1, with one unpaired electron and 76% of the atoms' spin on two Ba, four Sr and one O, its 4 nearest Sr (at first 2.57 to 2.63 Å away) move about 0.15 Å outwards, and its 2 nearest Ba (at first 2.69 Å away) move about 0.05 Å outwards. At a charge of 0, its 4 nearest Sr (at first 2.57 to 2.63 Å away) move about 0.1 Å outwards, and its 2 nearest Ba (at first 2.69 Å away) move about 0.05 Å outwards.", "No run was made at a negative charge, since the search stops where PBEsol shows no level of the defect's own for more electrons, so such a state isn't ruled out.", "The remaining notes are on the crystal's structure and ground state.", "Learned potentials relaxed some other structures of this formula and put them higher, and DFT didn't calculate them, so one may still be lower."]}, "run_times": {"this_property": ["Our DFT code, r²SCAN DFPT permittivity and Born charges with their ground state (8 atoms, 54 k-points, further k-points of its own for the field's response): 22 s on 4 vCPUs (AMD EPYC).", "Our DFT code, RPA@r²SCAN dielectric matrix at one q-point with its ground state (8 atoms, 9 k-points, 1,307 empty bands, 150 eV screening cutoff): 12 s on 16 vCPUs (AMD EPYC).", "Our DFT code, DD-RSH-CAM single point (8 atoms, 45 k-points): 17 s on 16 vCPUs (AMD EPYC).", "Our DFT code, DD-RSH-CAM's screened stand-in single point with band energies (8 atoms, 45 k-points, bands at 3 k-points): 26 s on 16 vCPUs (AMD EPYC).", "Our DFT code, r²SCAN single point (8 atoms, 54 k-points): 6 s on 4 vCPUs (AMD EPYC).", "Our DFT code, HSE06 single point with band energies (8 atoms, 45 k-points, bands at 3 k-points): 23 s on 16 vCPUs (AMD EPYC).", "Our DFT code, r²SCAN single point with band energies (8 atoms, 128 k-points, bands at 4 k-points): 5 s on 4 vCPUs (AMD EPYC).", "Our DFT code, r²SCAN DFPT Γ-point phonons, permittivity and Born charges with their ground state (8 atoms, 54 k-points, further k-points of its own for the field's response): 15 s on 16 vCPUs (AMD EPYC).", "pydefect, finite-size charge corrections, 8 runs: 2 to 3 s each on 4 vCPUs (AMD EPYC), summing to 22 s.", "Its runs, timed or not, include those on the perfect crystal, and the semilocal search for the defect's structures."]}}